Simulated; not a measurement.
{"material": "amorphous SiO₂/largely crystalline HfO₂ with an oxide layer of 75% Ge and 25% B", "family": "dipole layers between amorphous silica and largely crystalline hafnia", "design": {"dopant": "Ge", "codopant": "B", "share": 25}, "added_cations_1e14_per_cm2": {"B": 1.81, "Ge": 5.44}, "method": "Learned potentials made this structure. NEP89 quenched the two films, and PET-MAD relaxed them, and then, with every mass set to 25 u, melted the middle of the stack at 5000 K, held it at 3200 K for 4.5 ps, cooled it to 1400 K in 9 ps and then to 100 K, and relaxed it. r²SCAN at 500 eV (PAW, Γ point, dipole correction) then relaxed it for up to 12 steps, towards 0.12 eV/Å. Atoms tagged 0 stayed where the potentials put them, and those tagged 2 moved as one body. The undoped stacks' and crystalline oxides' values were calculated beforehand in the DFT code, with the same PAW files. A threshold shift is the vacuum step of a blank, which is the same stack with a layer of HfO₂, less this stack's.", "check_against_measurements": "This method missed its check: for six elements, differences between mean shifts were 0.32 V off, where 0.25 was allowed and predicting no change gives 0.44. That supports a large change's direction, and not its size. The other quantities are unchecked. No measured shift was compared for B. No measured shift was compared for Ge.", "limits": "There is no silicon channel, gate metal or fixed charge, and the layer was put at the interface by hand. The potentials have no explicit long-range electrostatics. PET-MAD's energies favour large dipoles more than r²SCAN's do, so it probably exaggerates differences between layers. The slab's free faces can set its gap. The melt's height is fixed by an assumed volume for each oxide, which the added thickness mostly repeats.", "note": "This is one small glass. Its step scatters from glass to glass by 0.6 to 1.2 V, depending on the layer, so only the mean of many is a prediction. A state's shares are as the DFT code divides it among the atoms, and another division would give other shares.", "zero_of_the_shifts": "The blank only adds HfO₂ to HfO₂, which should shift nothing, yet its vacuum step lies 0.26 ± 0.05 V from that of the stack with no layer, for an unknown cause. So the zero of these shifts is unsure by about that much, and those from the blank were mostly more negative than the measured ones. This layer's mean shift is negative from the blank and positive from the stack with no layer, so the calculation doesn't show which way it moves a threshold.", "threshold_shift_of_all_cells_V": {"mean": -0.161, "standard_error": 0.087, "cells": 124, "mean_from_the_stack_with_no_layer": 0.099}, "r2SCAN": {"vacuum_step_hafnia_less_silica_eV": -1.504, "slab_gap_eV": 3.966, "highest_filled_state_shares": {"O": 0.94, "Si": 0.0, "Hf": 0.04, "Ge": 0.01, "B": 0.0}, "lowest_empty_state_shares": {"O": 0.42, "Si": 0.0, "Hf": 0.52, "Ge": 0.06, "B": 0.0}, "threshold_shift_V": -0.114, "largest_force_left_eV_per_angstrom": 0.051, "dopants": {"B": {"effective_coordination_number": 2.92, "oxygen_bond_angstrom": 1.366, "share_of_its_oxygens_on_Si": 0.0, "share_of_its_oxygens_on_Hf": 0.67}, "Ge": {"effective_coordination_number": 3.91, "oxygen_bond_angstrom": 1.748, "share_of_its_oxygens_on_Si": 0.41, "share_of_its_oxygens_on_Hf": 0.41}}, "Si_O_Si_bridges": 39, "oxygens_on_one_Si": 18, "O_O_bonds": 0}, "structure_from_the_learned_potentials": {"cell_angstrom": [10.5, 10.5, 29.0], "elements": "O O O O O O Si Si O Si Si O Si Si O O O Si O O O O O Si O Si O O O O O O Si O O Si Si Si O Si O O O O Si O O O Si O O Si Si Si O Si O O O Si O Si O O O Si O O O Si O O O Hf O Hf O O Hf O O O O O Hf Hf O O O O O O Hf O Hf O O O O Hf O O O O O O Hf Hf Hf Hf O O Hf O O O Hf Hf O O O Hf O O O Hf Hf Hf O Hf O O O Hf Hf O O Hf O O O O O Hf O O O Ge B O Ge O O Ge O B O Ge O Ge O O O O O Ge O", "tags": "01001011010111000000111110000110010111011001010100001110001000111111111121122112221212221211211211112221111212112222212221212222212112111211211111111111111111111111111", "positions_angstrom": [[6.141, 8.973, 7.371], [9.996, 5.202, 11.275], [9.391, 1.949, 9.13], [10.166, 5.298, 6.324], [1.144, 7.721, 9.829], [6.963, 2.756, 8.483], [8.354, 3.179, 9.215], [7.267, 2.184, 17.9], [1.742, 6.793, 5.552], [4.114, 9.593, 10.728], [8.683, 5.002, 6.931], [5.643, 2.51, 12.886], [8.68, 4.47, 11.826], [1.562, 0.046, 12.0], [5.403, 3.307, 6.525], [3.148, 7.397, 7.729], [1.824, 9.548, 8.054], [3.17, 6.574, 6.325], [3.683, 3.306, 8.503], [4.172, 9.455, 9.12], [5.653, 9.993, 11.114], [7.0, 9.293, 15.102], [7.811, 8.331, 11.234], [3.071, 3.851, 9.974], [3.501, 8.153, 11.195], [0.199, 6.823, 6.075], [8.494, 9.266, 6.647], [4.538, 7.1, 5.596], [6.724, 8.22, 5.075], [3.63, 3.07, 11.302], [1.114, 4.18, 13.099], [7.877, 6.436, 6.709], [0.592, 8.653, 8.641], [1.502, 3.998, 10.346], [10.077, 9.801, 9.124], [9.794, 0.643, 10.044], [1.919, 7.766, 11.247], [0.574, 0.639, 14.939], [7.638, 0.006, 8.885], [6.913, 7.093, 11.752], [10.232, 9.809, 15.529], [3.407, 5.007, 6.576], [8.854, 4.558, 8.504], [1.771, 6.311, 11.882], [5.357, 8.448, 6.014], [7.702, 5.728, 12.037], [4.016, 9.436, 6.356], [9.684, 1.501, 14.721], [8.147, 7.855, 5.865], [7.968, 3.675, 6.245], [6.979, 1.038, 6.538], [7.304, 10.127, 7.358], [4.906, 3.683, 12.101], [5.161, 5.574, 9.984], [9.643, 7.068, 16.23], [4.506, 4.257, 7.492], [0.11, 7.644, 7.477], [5.345, 5.358, 8.405], [8.601, 0.382, 11.162], [3.329, 9.028, 7.804], [9.567, 7.525, 5.097], [6.842, 2.643, 6.873], [8.107, 3.431, 10.761], [8.502, 1.962, 16.875], [3.079, 0.172, 11.379], [5.473, 1.675, 14.276], [3.558, 5.416, 10.115], [1.368, 0.547, 13.521], [5.848, 6.909, 10.528], [1.021, 4.907, 11.632], [1.191, 8.958, 12.077], [0.618, 0.875, 10.962], [10.354, 3.614, 23.923], [5.286, 7.158, 19.938], [7.057, 4.592, 14.69], [10.352, 10.305, 22.397], [5.103, 9.186, 22.11], [3.626, 7.138, 16.926], [8.409, 3.199, 14.939], [5.102, 6.464, 21.911], [5.103, 3.935, 22.101], [6.851, 3.615, 23.92], [3.237, 0.211, 20.38], [8.602, 9.19, 22.105], [5.231, 4.297, 18.828], [6.853, 5.053, 22.391], [10.355, 6.421, 23.863], [10.35, 1.171, 23.874], [6.727, 5.232, 20.173], [1.602, 9.185, 22.106], [9.668, 7.789, 19.191], [3.584, 5.473, 20.071], [1.602, 7.712, 23.494], [1.249, 6.563, 18.008], [3.22, 9.456, 17.735], [8.604, 3.94, 22.108], [1.289, 9.91, 18.455], [1.61, 1.179, 16.034], [4.634, 4.895, 13.191], [2.969, 2.547, 16.69], [5.11, 1.214, 21.913], [8.603, 6.467, 21.908], [3.35, 8.861, 23.925], [1.816, 2.899, 18.547], [5.399, 6.318, 15.676], [4.601, 9.647, 16.395], [8.709, 6.029, 19.603], [1.603, 2.466, 23.499], [8.347, 9.304, 19.444], [5.102, 7.714, 23.497], [1.643, 6.493, 14.642], [7.175, 7.716, 19.809], [10.355, 5.051, 22.391], [3.353, 6.418, 23.866], [1.607, 6.462, 21.908], [10.351, 8.862, 23.922], [3.353, 10.299, 22.396], [8.331, 0.092, 15.804], [6.852, 6.421, 23.866], [6.853, 8.863, 23.923], [8.604, 1.219, 21.914], [1.614, 1.149, 19.554], [1.605, 3.933, 22.104], [5.504, 6.331, 18.067], [3.354, 3.612, 23.922], [3.354, 5.051, 22.392], [8.602, 7.717, 23.493], [5.104, 2.467, 23.496], [3.355, 1.17, 23.866], [5.079, 0.762, 19.652], [1.599, 1.212, 21.916], [6.861, 10.395, 20.345], [8.842, 5.38, 17.702], [6.853, 10.305, 22.398], [1.858, 5.016, 18.996], [9.867, 0.094, 20.129], [4.437, 8.752, 19.195], [8.603, 2.467, 23.5], [6.378, 0.849, 17.976], [10.429, 5.191, 20.172], [6.857, 1.172, 23.874], [0.148, 2.522, 20.252], [3.495, 0.936, 18.088], [0.154, 8.354, 17.353], [5.749, 4.343, 10.873], [7.868, 2.488, 19.421], [3.604, 4.345, 17.7], [9.156, 1.782, 20.291], [9.432, 5.781, 16.544], [8.754, 9.605, 17.562], [2.811, 7.531, 15.362], [9.859, 4.78, 15.567], [4.465, 2.306, 15.36], [7.308, 9.888, 10.553], [4.887, 2.646, 19.739], [4.857, 6.546, 16.876], [6.47, 3.516, 17.504], [5.256, 9.308, 14.831], [3.972, 8.171, 14.23], [1.027, 4.861, 14.704], [1.902, 3.89, 15.749], [7.03, 1.609, 14.835], [5.004, 0.193, 13.81], [1.9, 8.732, 16.255], [8.958, 3.602, 13.132], [5.889, 5.718, 14.124], [6.22, 7.232, 13.235]]}, "structure_after_r2SCAN": {"cell_angstrom": [10.5, 10.5, 29.0], "elements": "O O O O O O Si Si O Si Si O Si Si O O O Si O O O O O Si O Si O O O O O O Si O O Si Si Si O Si O O O O Si O O O Si O O Si Si Si O Si O O O Si O Si O O O Si O O O Si O O O Hf O Hf O O Hf O O O O O Hf Hf O O O O O O Hf O Hf O O O O Hf O O O O O O Hf Hf Hf Hf O O Hf O O O Hf Hf O O O Hf O O O Hf Hf Hf O Hf O O O Hf Hf O O Hf O O O O O Hf O O O Ge B O Ge O O Ge O B O Ge O Ge O O O O O Ge O", "tags": "01001011010111000000111110000110010111011001010100001110001000111111111121122112221212221211211211112221111212112222212221212222212112111211211111111111111111111111111", "positions_angstrom": [[6.141, 8.973, 7.371], [10.044, 5.217, 11.257], [9.391, 1.949, 9.13], [10.166, 5.298, 6.324], [1.158, 7.737, 9.831], [6.963, 2.756, 8.483], [8.354, 3.178, 9.217], [7.42, 2.351, 17.873], [1.742, 6.793, 5.552], [4.143, 9.602, 10.724], [8.683, 5.002, 6.931], [5.769, 2.638, 12.894], [8.72, 4.5, 11.801], [1.605, 0.089, 11.974], [5.403, 3.307, 6.525], [3.148, 7.397, 7.729], [1.824, 9.548, 8.054], [3.17, 6.574, 6.325], [3.683, 3.306, 8.503], [4.172, 9.455, 9.12], [5.684, 9.984, 11.112], [7.142, 9.433, 15.044], [7.876, 8.345, 11.155], [3.109, 3.858, 9.99], [3.519, 8.172, 11.202], [0.199, 6.823, 6.075], [8.494, 9.266, 6.647], [4.538, 7.1, 5.596], [6.724, 8.22, 5.075], [3.703, 3.116, 11.328], [1.176, 4.255, 13.134], [7.877, 6.436, 6.709], [0.592, 8.653, 8.641], [1.546, 3.984, 10.387], [10.077, 9.801, 9.124], [9.81, 0.649, 10.041], [1.935, 7.799, 11.247], [0.687, 0.793, 14.904], [7.638, 0.006, 8.885], [6.965, 7.131, 11.696], [10.371, 9.966, 15.523], [3.407, 5.007, 6.576], [8.854, 4.558, 8.504], [1.793, 6.343, 11.875], [5.357, 8.448, 6.014], [7.744, 5.762, 11.975], [4.016, 9.436, 6.356], [9.79, 1.639, 14.69], [8.147, 7.855, 5.865], [7.968, 3.675, 6.245], [6.979, 1.038, 6.538], [7.304, 10.127, 7.358], [4.971, 3.77, 12.11], [5.173, 5.619, 9.975], [9.787, 7.242, 16.197], [4.506, 4.257, 7.492], [0.11, 7.644, 7.477], [5.345, 5.358, 8.405], [8.618, 0.401, 11.16], [3.329, 9.028, 7.804], [9.567, 7.525, 5.097], [6.842, 2.643, 6.873], [8.129, 3.441, 10.764], [8.667, 2.118, 16.869], [3.116, 0.2, 11.349], [5.595, 1.824, 14.29], [3.573, 5.433, 10.114], [1.448, 0.636, 13.478], [5.87, 6.961, 10.492], [1.063, 4.929, 11.642], [1.221, 9.004, 12.074], [0.646, 0.895, 10.933], [10.527, 3.811, 23.886], [5.448, 7.343, 19.893], [7.162, 4.723, 14.669], [10.525, 10.501, 22.361], [5.276, 9.383, 22.074], [3.753, 7.273, 16.897], [8.523, 3.352, 14.954], [5.275, 6.661, 21.874], [5.276, 4.131, 22.064], [7.024, 3.812, 23.884], [3.388, 0.384, 20.341], [8.775, 9.386, 22.068], [5.401, 4.463, 18.828], [7.025, 5.25, 22.354], [10.528, 6.617, 23.826], [10.523, 1.368, 23.838], [6.887, 5.407, 20.137], [1.774, 9.381, 22.069], [9.826, 7.968, 19.154], [3.755, 5.665, 20.04], [1.775, 7.909, 23.458], [1.398, 6.73, 17.972], [3.372, 9.605, 17.71], [8.776, 4.136, 22.072], [1.435, 10.06, 18.42], [1.734, 1.384, 15.962], [4.699, 4.99, 13.192], [3.089, 2.72, 16.676], [5.283, 1.41, 21.877], [8.775, 6.663, 21.872], [3.522, 9.057, 23.888], [1.963, 3.051, 18.516], [5.528, 6.465, 15.645], [4.772, 9.757, 16.388], [8.882, 6.214, 19.564], [1.775, 2.662, 23.463], [8.511, 9.476, 19.422], [5.275, 7.91, 23.461], [1.789, 6.652, 14.592], [7.338, 7.892, 19.787], [10.528, 5.248, 22.355], [3.526, 6.614, 23.83], [1.78, 6.658, 21.872], [10.524, 9.058, 23.885], [3.525, 10.495, 22.36], [8.458, 0.24, 15.774], [7.025, 6.618, 23.829], [7.026, 9.059, 23.887], [8.776, 1.416, 21.877], [1.756, 1.305, 19.526], [1.777, 4.129, 22.068], [5.652, 6.504, 18.034], [3.527, 3.808, 23.885], [3.526, 5.247, 22.355], [8.775, 7.913, 23.456], [5.277, 2.664, 23.459], [3.528, 1.366, 23.829], [5.238, 0.908, 19.603], [1.772, 1.409, 21.88], [7.036, 10.584, 20.31], [8.987, 5.547, 17.667], [7.026, 10.501, 22.362], [2.036, 5.194, 18.938], [10.047, 0.276, 20.095], [4.649, 8.973, 19.165], [8.776, 2.663, 23.463], [6.525, 1.018, 17.933], [10.588, 5.379, 20.142], [7.03, 1.369, 23.837], [0.306, 2.708, 20.231], [3.629, 1.081, 18.032], [0.296, 8.539, 17.308], [5.789, 4.41, 10.862], [8.011, 2.649, 19.4], [3.767, 4.514, 17.698], [9.318, 1.959, 20.25], [9.567, 5.957, 16.507], [8.881, 9.773, 17.538], [2.952, 7.684, 15.335], [9.978, 4.957, 15.525], [4.591, 2.483, 15.357], [7.334, 9.903, 10.542], [5.017, 2.793, 19.675], [4.99, 6.693, 16.847], [6.628, 3.688, 17.482], [5.395, 9.449, 14.809], [4.106, 8.33, 14.202], [1.148, 5.031, 14.697], [2.038, 4.125, 15.794], [7.139, 1.762, 14.871], [5.112, 0.351, 13.821], [2.052, 8.901, 16.212], [9.016, 3.671, 13.123], [5.973, 5.821, 14.099], [6.311, 7.311, 13.185]]}, "run_times": ["melt and quench of 2 cells with the learned potential PET-MAD, 64 runs (167 atoms): 2,628 to 5,734 s each on 4 vCPUs (AMD EPYC, Intel Xeon).", "r²SCAN relaxation, 127 runs (167 atoms): 89 to 947 s each on 16 vCPUs (AMD EPYC, Intel Xeon).", "HSE06 single point, 4 runs (167 atoms): 550 to 1,149 s each on 16 vCPUs (AMD EPYC, Intel Xeon)."]}